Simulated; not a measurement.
{"formula": "HfMn2", "space_group": "P6_3/mmc", "property": "relaxed structure and ground state", "method": {"name": "B3LYP", "program": "dft", "in_general": "The crystal is relaxed with density functional theory in a plane-wave PAW code, using B3LYP, a hybrid functional that was fitted to molecules, with a fifth of exact exchange, with spin. DFT starts from a learned potential's guess (PET-MAD or PET-OMat) where that lies near the starting structure, and from the starting structure too where the guess goes far. A few collinear magnetic orders are tried wherever a moment survives, and the relaxation keeps the starting symmetry unless such an order lowers it. All this is at 0 K, for perfectly ordered crystals, without zero-point energy, spin–orbit coupling, a Hubbard U or long-range dispersion forces. Here r²SCAN relaxes each crystal first and searches its magnetic orders. B3LYP then relaxes it again on a coarser k-mesh, and its energy is corrected to the usual mesh by the change that r²SCAN shows between the two. In HSE06, where we tested it, that leaves an error of about 2 meV per atom in an insulator, and up to 20 in a metal. Where both functionals give a crystal no moments and a gap of over 0.15 eV, and r²SCAN shows that the coarser mesh displaces its structure, that is corrected in the same way.", "caveats": ["In a magnetic alloy or element, B3LYP has several states of the d orbitals, and one of lower symmetry may lie below this one. In our tests in HSE06 one did in four of eight such metals, by 0.04 to 0.21 eV per atom."]}, "notes": ["In a magnetic alloy or element, B3LYP has several states of the d orbitals, and one of lower symmetry may lie below this one. In our tests in HSE06 one did in four of eight such metals, by 0.04 to 0.21 eV per atom.", "B3LYP began from r²SCAN's result, and ran on a coarser k-mesh. Its energy is corrected to the usual mesh by the change that r²SCAN shows between the two, which in a metal leaves it uncertain by 5 to 20 meV per atom."], "structure": {"cell": {"a": 5.329, "c": 8.577}, "sites": [["Hf", "4f", "1/3", "2/3", 0.0707], ["Mn", "2a", 0, 0, 0], ["Mn", "6h", 0.8286, 0.6572, 0.25]], "relaxed_in": "B3LYP", "starting_structure": "a measured one from the Crystallography Open Database", "before_relaxation": {"space_group": "P6_3/mmc", "cell": {"a": 4.995, "c": 8.213}, "sites": [["Hf", "4f", "1/3", "2/3", 0.063], ["Mn", "2a", 0, 0, 0], ["Mn", "6h", 0.833, 0.666, 0.25]]}}, "values": {"volume_Å3_per_atom": 17.58, "density_g_per_cm3": 9.08, "formation_energy_eV_per_atom": -0.028, "band_gap_eV": 0.0, "magnetic_order": "antiferromagnetic", "net_spin_moment_μB_per_formula_unit": 0.0, "largest_atomic_spin_moment_μB": 3.88}, "measured": ["Measured at an unlisted temperature: a = 4.995 Å and c = 8.213 Å (Wernick and Haszko, Journal of Physics and Chemistry of Solids 18, 207, 1961; COD 1523075). The relaxed volume is 18.9% larger. In the measured cell, the relaxed fractional coordinates put every atom within 0.07 Å of its measured place."], "notes_on_the_results": {"notes": ["Relaxed HfMn₂: space group P6_3/mmc, 12 atoms in the primitive cell, 17.58 Å³ per atom, 9.08 g/cm³", "Neighbours: Hf has 4 Hf (1 at 3.08 and 3 at 3.31 Å) and 12 Mn (6 at 3.08, 3 at 3.13 and 3 at 3.14 Å). Mn1 has 6 Mn at 2.67 Å and 6 Hf at 3.14 Å [icosahedron]. Mn2 has 6 Mn (2 at 2.59, 2 at 2.67 and 2 at 2.74 Å) and 6 Hf (4 at 3.08 and 2 at 3.13 Å) [icosahedron].", "Formation energy: −0.028 eV per atom, from hcp Hf (space group P6_3/mmc) and antiferromagnetic δ-Mn (space group Im-3m, not its usual form).", "Magnetism: antiferromagnetic, with no net moment. Spins are opposed in 2/3 of the Mn2–Mn2 pairs at 2.59 Å and in all of the Mn1–Mn2 pairs at 2.67 Å. The moments within atomic spheres, whose radii are about 0.4 of each atom's shortest bond and so grow with it, are Hf ±0.32; Mn1 ±3.88; Mn2 ±3.71 and ±3.60 μB. This order is the lowest that a search in r²SCAN found from 38 collinear starts. In r²SCAN itself, the best order whose large Mn spins aren't parallel lies 199 meV per Mn below the state whose large Mn spins are parallel.", "This order strains the crystal by up to 1.6% and shifts atoms by up to 0.09 Å, which is averaged out in the structure above.", "r²SCAN had relaxed the crystal to 15.83 Å³ per atom.", "Band gap (B3LYP): none, so it is a metal."]}, "run_times": {"this_calculation": ["r²SCAN single point, 7 runs (12 atoms, spin-polarised): from 23 s (75 k-points) to 4.1 min (245 k-points, light settings) on 4 vCPUs, summing to 7.4 min.", "r²SCAN single point (12 atoms, 245 k-points, spin-polarised, light settings): 3.8 min on 16 vCPUs (AMD EPYC).", "r²SCAN single point (24 atoms, 160 k-points, spin-polarised, light settings): 6.0 min on 32 vCPUs (AMD EPYC).", "r²SCAN relaxation, 9 runs (spin-polarised): from 12 s (12 atoms, 320 k-points, 6 steps) to 3.0 min (12 atoms, 320 k-points, 8 steps) on 16 vCPUs, summing to 8.8 min.", "r²SCAN single point, 20 runs (12 atoms): from 7 s (245 k-points, light settings) to 5.0 min (245 k-points, spin-polarised, light settings) on 4 vCPUs, summing to 14 min.", "r²SCAN single point, 21 runs (spin-polarised): from 10 s (12 atoms, 600 k-points) to 58 s (24 atoms, 160 k-points, light settings) on 16 vCPUs, summing to 9.6 min.", "B3LYP single point, 4 runs (spin-polarised): from 3.1 min (12 atoms, 108 k-points) to 32 min (24 atoms, 54 k-points) on 32 vCPUs, summing to 69 min.", "B3LYP relaxation, 2 runs (spin-polarised, 6 steps): 25 min (12 atoms, 108 k-points) and 84 min (24 atoms, 54 k-points) on 32 vCPUs (AMD EPYC).", "Together these used 106 vCPU-hours."]}}